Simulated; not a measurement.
{"formula": "Ba(O2)2", "space_group": "C2", "property": "band gap", "method": {"name": "HSE06, without phonons or spin–orbit coupling", "program": "dft", "known_error": "We have no test on such magnets, and in our tests on 44 magnetic insulators of 3d metals HSE06 missed the measured gap by 0.7 eV on average."}, "notes": ["Whether the gap is direct is judged in the zone of the magnetic cell, which is twice as large as the crystal's primitive cell and folds its bands.", "The remaining notes are on the crystal's structure and ground state.", "r²SCAN can choose the wrong magnetic order, or give one to a crystal that really has none."], "values": {"band_gap_eV": 2.34, "gap_type": "indirect, but nearly direct", "least_direct_gap_eV": 2.36, "sizes_of_the_largest_moments_within_atomic_spheres_μB": {"O": 0.31}}, "structure": {"cell": {"a": 8.294, "b": 4.441, "c": 4.421, "beta": 108.78}, "sites": [["Ba", "2a", 0, 0, 0], ["O", "4c", 0.1447, 0.4906, 0.7877], ["O", "4c", 0.1879, 0.2605, 0.6395]], "relaxed_in": "r²SCAN", "starting_structure": "a calculated one from the Alexandria database"}, "ground_state": {"method": "r²SCAN", "program": "dft", "energy_above_hull_meV_per_atom": 86, "band_gap_eV": 0.65, "magnetic_order": "antiferromagnetic"}, "run_times": {"this_property": ["HSE06 single point with band energies (10 atoms, 60 k-points, bands at 5 k-points, spin-polarised): 42 s on 16 vCPUs (AMD EPYC)."]}}